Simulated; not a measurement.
{"formula": "BaSrPd10", "space_group": "Pmmm", "property": "orbital make-up of the electronic states", "method": {"name": "r²SCAN, with Löwdin's projections of the states", "program": "our DFT code", "known_error": "In our tests on 61 crystals, our DFT code and VASP agreed within 0.05 eV on a centre and 1 point on a share nine times in ten, but another choice of orbitals often changes a share by 10 to 60% of itself, and typically moves a centre by 0.1 eV, or by 0.3 for an early metal's d and 0.7 for a metal's p."}, "notes": ["Our DFT code projects the states on free atoms' orbitals, made orthogonal by Löwdin's method, and our own script averages over energy, so counts and shares are approximate.", "A shell's centre is the mean energy of the middle 80% of its filled states, over all its element's atoms, and its marks are the means around their 10% and 90% points. Its count includes its share of the bonds, so a formally empty shell has one too.", "Energies are from the Fermi level, and states are counted down to −12 eV, or −17 for Ba 5p. A shell may have gaps between its marks, so its centre is a mean and needn't be a level. Weight in a distant band can pull a mark far out, and the centre too.", "Densities of states are of both spins, and are converged to about 5%, except beside narrow peaks and in dips. Those at the Fermi level are averaged over about 0.1 eV, so beside a steep edge they take in its tail.", "The rest of the states lies in shells that aren't named, such as most elements' outer s, or in no orbital, as between the atoms. Most metals' empty p shells aren't projected on, so their neighbours' counts and shares take in part of that weight.", "The empty d shells of Ba and Sr are projected on for the shares, and not for the counts.", "The d shells of Ba and Sr are wide enough to take in part of the neighbours' states, so their weight at the Fermi level can be too high.", "These states are calculated without spin–orbit coupling, which would split Ba 5p."], "structure": {"cell": {"a": 4.377, "b": 5.472, "c": 9.489}, "sites": [["Ba", "1a", 0, 0, 0], ["Sr", "1g", 0, 0.5, 0.5], ["Pd", "1d", 0.5, 0, 0.5], ["Pd", "1f", 0.5, 0.5, 0], ["Pd", "2q", 0, 0, 0.3369], ["Pd", "2r", 0, 0.5, 0.171], ["Pd", "4v", 0.5, 0.2515, 0.2539]], "relaxed_in": "r²SCAN", "starting_structure": "a calculated one from the Alexandria database"}, "values": {"filled_shells": {"Ba 5p": {"electrons_per_atom": 6.0, "centre_eV": -12.71, "lower_mark_eV": -12.8, "upper_mark_eV": -11.4}, "Pd 4d": {"electrons_per_atom": 9.4, "centre_eV": -2.4, "lower_mark_eV": -4.2, "upper_mark_eV": -0.8}}, "states_at_the_fermi_level_per_eV_per_atom": 0.88, "mean_states_per_eV_per_atom_in_ranges_from_the_fermi_level": {"−1.5 to 0 eV": 1.71, "−0.3 to 0 eV": 0.87, "0 to 0.3 eV": 0.91, "0 to 1.5 eV": 0.37}, "shares_at_the_fermi_level_percent": {"Pd 4d": 86, "Ba 5d": 2, "Sr 4d": 2, "the rest": 11}, "states_at_the_fermi_level_per_eV_per_atom_of_its_element": {"Ba 5d": 0.21, "Sr 4d": 0.2, "Pd 4d": 0.9}}, "ground_state": {"method": "r²SCAN", "program": "our DFT code", "energy_above_hull_meV_per_atom": 1, "magnetic_order": "none"}, "notes_on_the_results": {"notes": ["Within 1.5 eV of the Fermi level the density of states, per eV and atom and averaged over about 0.1 eV, is highest (3.25) at −1.30 eV. It stays above half of that from −2.83 to −0.78 eV, which reaches beyond those 1.5 eV. Within 1.5 eV of the Fermi level it is lowest (0.17) at +0.50 eV."]}, "run_times": {"this_property": ["Our DFT code, r²SCAN single point with density of states, 2 runs (12 atoms, 224 k-points, 1,260-point k-mesh for the density of states): 51 to 55 s each on 16 vCPUs (Intel Xeon).", "Of these, the runs added for the analysis of the shells (methods run: r²SCAN) used 14 vCPU-minutes.", "Of these, the runs added for the analysis of the Fermi level (methods run: r²SCAN) used 15 vCPU-minutes.", "A calculation may also rest on runs that weren't added for it."]}}